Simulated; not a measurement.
{"formula": "AuZn2", "space_group": "I4/mmm", "property": "Bader charges", "method": {"name": "r²SCAN, with Bader's analysis of the density", "program": "our DFT code", "known_error": "In our tests on over 100 crystals, our DFT code's and VASP's mean charges of an element differed by 0.01 e in the median, and by about 0.3 e at most, in perchlorates, where our DFT code's match a calculation with all the electrons."}, "notes": ["A Bader charge is not an oxidation state: in a salt it's usually smaller, and in an alloy it also counts how the atoms share the space.", "Our own script averages the atoms' charges, and gives any maximum of the density on a bond between two like atoms of a non-metal or metalloid to those atoms.", "Electrons between the atoms, as in an electride, count as an atom's unless the density has a maximum there.", "The values leave out spin–orbit coupling."], "caution": "The crystal's structure or ground state is in some doubt; see the notes after the results.", "structure": {"cell": {"a": 3.339, "c": 8.217}, "sites": [["Au", "2a", 0, 0, 0], ["Zn", "4e", 0, 0, 0.3313]], "relaxed_in": "r²SCAN", "starting_structure": "a calculated one, made by putting other elements into a structure from the Materials Project or the Crystallography Open Database and relaxing it with the learned potential PET-OMat"}, "values": {"mean_charges_e": {"Au": -0.81, "Zn": 0.4}, "mean_basin_volumes_Å3": {"Au": 20.8, "Zn": 12.5}}, "ground_state": {"method": "r²SCAN", "program": "our DFT code", "energy_above_hull_meV_per_atom": 22, "magnetic_order": "none"}, "notes_on_the_results": {"notes": ["The remaining notes are on the crystal's structure and ground state.", "Another structure of this formula, one built by analogy with a form of Mg₂Au, in space group Pnma, lies 21 meV per atom below the crystal."]}, "run_times": {"this_property": ["Our DFT code, r²SCAN single point with Bader charges (3 atoms, 4,608 k-points): 27 s on 4 vCPUs (Intel Xeon)."]}}